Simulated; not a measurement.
{"material": "an amorphous solid of 15.0% As, 10.0% Si, 75.0% Te by atoms", "nominal_atomic_percent": {"As": 15.0, "Si": 10.0, "Te": 75.0}, "how_its_cells_were_made": "A learned potential (a NEP) cooled 6 melts of about 100 atoms (starting temperature 1200 K) at 0.7 K/ps, under 0.3 GPa, and another, PET-MAD, annealed them. VASP, in r²SCAN+rVV10 without spin, then relaxed each glass's atoms and volume at 0 K. The melts were cooled under a load, which was chosen to bring six trial glasses near their measured densities. So fast a quench leaves more disorder than a real glass has, and the composition may really crystallise or unmix.", "cells": 6, "density": {"method": "The volume that VASP's r²SCAN+rVV10 gave after the learned potential's quench.", "known_error": "It was about 4% under the measured density in 32 chalcogenide glasses and films.", "g_per_cm3": 5.2}, "thermal_conductivity": {"method": "Calculated by the harmonic theory of Allen and Feldman, in r²SCAN+rVV10 without spin, by our plane-wave PAW DFT code. That relaxed each cell's atoms again at its volume, to 0.003 eV/Å, and found its force constants by perturbation theory, at 300 eV and Γ. They were interpolated to 4×4×4 wavevectors, with the long-ranged forces of the Born charges. Those forces are left out in cells 3, 5 and 6, and the levels there are smeared by 0.05 eV. A mode's diffusivity sums its couplings to the others by the heat flux, and we gave that sum's delta function a Gaussian's standard deviation of 0.27 to 0.3 meV, which is four spacings of the lower half of the modes. The modes have Bose–Einstein statistics, and the structure is frozen at every temperature. Anharmonicity, the long free paths of sound waves, any electrons' heat and a film's interfaces are left out.", "known_error": "It usually reads low, and it failed its check on changes. For about 35 chalcogenide glasses and films at room temperature, it gave a median of about 0.75 of the measured value, and 0.6 to 1.15 for eight in ten. Most bulk selenides read about 0.7, as did Ge₂Sb₂Te₅, the best-measured film, while one laboratory's films and two Te-rich glasses mostly read high. It followed the changes among bulk Ge–Ga–Se glasses, but among like tellurides it did worse than assuming none. Other temperatures are unchecked, and many such glasses soften or crystallise below 600 K.", "numerical_tests": "In tests on about ten chalcogenide cells, another k-point moved the value at 300 K by up to 4%, and the recommended 500 eV by about 1% at most. Leaving out the Born charges' forces lowered it by 2 to 6%. VASP's force constants, with our own sum, gave 7% more in one cell. Twice the atoms moved GeSe₂'s by −1 ± 3%.", "cautions": ["Some of these results are doubtful; see the notes after them."], "at_300_k_w_per_m_k": 0.121, "its_standard_error_over_the_cells": 0.003, "by_cell_at_300_k_w_per_m_k": {"1": 0.11, "2": 0.133, "3": 0.118, "4": 0.122, "5": 0.124, "6": 0.119}, "thermal_diffusivity_at_300_k_mm2_per_s": 0.107, "by_temperature_w_per_m_k": {"100 K": 0.115, "150 K": 0.119, "200 K": 0.12, "250 K": 0.121, "300 K": 0.121, "400 K": 0.121, "500 K": 0.122, "600 K": 0.122}, "notes_on_the_results": {"cautions": ["In cell 2, some interpolated modes away from Γ are imaginary, and are left out.", "Cell 3: Its response to a field was very uneven, or off by over 10% by the program's estimate, so it was run again without the field."]}}, "minimum_thermal_conductivity": {"method": "Cahill and Pohl's formula, for comparison, with the speeds of sound from Voigt's averages of VASP's r²SCAN+rVV10 elastic constants. For those a learned potential proposed how the ions follow a strain.", "known_error": "It reads high. For about 35 chalcogenides, the value at 300 K was a median 1.3 times the measured one, and 1.1 to 2.1 for eight in ten. Such cells' Young's moduli average about 14% under the measured ones, so the speeds are probably a little low.", "longitudinal_and_transverse_speeds_km_per_s": [2.16, 1.16], "at_300_k_w_per_m_k": 0.23, "at_high_temperature_w_per_m_k": 0.23}, "thermodynamics": {"method": "Our harmonic sums over the same r²SCAN+rVV10 modes of our DFT code, at constant volume.", "known_error": "They weren't checked against measurements. They leave out anharmonicity, expansion, the glass transition and the configurational entropy.", "heat_capacity_j_per_g_k": {"100 K": 0.175, "150 K": 0.197, "200 K": 0.208, "250 K": 0.214, "300 K": 0.218, "400 K": 0.222, "500 K": 0.224, "600 K": 0.225}, "vibrational_entropy_at_300_k_j_per_k_and_mole_of_atoms": 47.0, "zero_point_energy_mev_per_atom": 22.1}, "vibrations": {"method": "Our sums over the same harmonic r²SCAN+rVV10 modes and Allen–Feldman diffusivities of our DFT code, with the cells pooled. A participation ratio is 1 where all atoms share a mode's energy equally.", "known_error": "They weren't checked against measurements. In four cells of various glasses, VASP's wavenumbers agreed within about 5 cm⁻¹ (root mean square). So small a cell describes the lowest band poorly, and overstates a localised mode's participation ratio.", "columns": ["per cent of the modes", "their mean diffusivity in mm²/s", "per cent of the conductivity at 300 K", "their mean participation ratio at Γ", "per cent of the infrared intensity at Γ, by the Born charges of cells 1, 2 and 4"], "by_wavenumber_per_cm": {"0 to 50": [23.9, 0.255, 59.2, 0.42, 9.0], "50 to 100": [33.0, 0.11, 35.1, 0.38, 22.2], "100 to 150": [14.1, 0.026, 3.5, 0.14, 22.6], "150 to 200": [14.7, 0.012, 1.6, 0.08, 11.8], "200 to 250": [4.5, 0.003, 0.1, 0.04, 2.6], "250 to 300": [0.3, 0.002, 0.0, 0.02, 1.9], "300 to 350": [4.6, 0.007, 0.2, 0.03, 15.6], "350 to 400": [4.8, 0.005, 0.2, 0.03, 13.6], "400 to 450": [0.2, 0.0, 0.0, 0.02, 0.5], "450 to 500": [0.1, 0.0, 0.0, 0.02, 0.1]}}, "dielectric_response": {"method": "Perturbation theory in r²SCAN+rVV10 by our DFT code, on one shifted k-point, with the ions' part from the harmonic modes at Γ. One soft mode can dominate that part in a cell, so these are medians over cells 1, 2 and 4.", "known_error": "These weren't checked against measurements, and defect levels in a quenched cell's gap can inflate them. In 99 chalcogenide cells the electronic constant was a median 6% above that of a method in VASP, and the static one 9%. In cells 1, 2 and 4, the program warned that the k-points may be too few for this response.", "electronic_dielectric_constant": 16.2, "static_dielectric_constant": 31.1, "mean_born_charges_e": {"As": 0.96, "Si": 1.96, "Te": -0.43}}, "run_times": ["melt and quench on a learned NEP in LAMMPS, and an anneal on PET-MAD-S 1.6, 6 runs (97 to 103 atoms): 742 to 1,168 s each on 4 vCPUs (AMD EPYC, Intel Xeon).", "r²SCAN+rVV10 relaxation, perturbation theory with a field and Allen–Feldman sums in our DFT code, 4 runs (97 to 103 atoms): 1,205 to 3,512 s each on 16 vCPUs (AMD EPYC).", "r²SCAN+rVV10 relaxation, perturbation theory and Allen–Feldman sums in our DFT code, 3 runs (97 to 103 atoms): 904 to 3,115 s each on 16 vCPUs (AMD EPYC)."]}